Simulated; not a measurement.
{"formula": "Al2BiAs", "space_group": "I-42d", "property": "Seebeck coefficient against doping and temperature", "of": {"carriers": "electrons"}, "method": {"name": "Boltzmann equation at a constant relaxation time, on HSE06's bands with spin–orbit coupling, as our own script fitted them to its levels and r²SCAN's", "program": "The DFT code and BoltzTraP2 26.3.1", "known_error": "In our tests on 16 doped crystals with gaps under 1 eV in r²SCAN, it missed 66 measured coefficients by 20 μV/K in the median, and nine in ten by under 70."}, "notes": ["BoltzTraP2 interpolated the bands from 199 k-points that symmetry leaves distinct, and misses further points near the edges by about 2 meV.", "Each mass is that of one parabolic band with as many electrons and the same conductivity or Seebeck coefficient.", "The values without an axis are for grains of all orientations side by side.", "While one sign of carrier conducts, the coefficient depends on how the relaxation time changes with energy, and not on its length. The second set of values has scattering in proportion to the density of states, which in doped crystals missed measurements by more, nearly always falling short, and sometimes had the wrong sign.", "Doping only moves the Fermi level in the static crystal's bands, which is crude at 10²¹ per cm³. Phonon drag and polarons are left out, and whether the crystal can be so doped or so heated isn't calculated.", "The remaining notes are on the crystal's structure and ground state.", "Without spin–orbit coupling, the gap in r²SCAN+rVV10 of a compound of Pb, Bi or Po can be far wider than the real one, as it is in PbTe and Bi₂Te₃.", "With spin–orbit coupling a gap in r²SCAN+rVV10 is usually too narrow, so it needn't be nearer the real one than the gap without."], "caution": "Some of these results are doubtful; see the notes after them.", "values": {"net_doping_per_cm3": [1e+18, 1e+19, 1e+20, 1e+21], "seebeck_coefficient_microvolt_per_K": {"300 K": [-207, -160, -94, -41], "600 K": [-458, -295, -168, -78], "900 K": [-584, -395, -230, -109]}, "seebeck_coefficient_with_scattering_by_density_of_states_microvolt_per_K": {"300 K": [-107, 47, -12, -19], "600 K": [-258, -75, 16, -34], "900 K": [-359, -167, -22, -44]}, "seebeck_coefficient_by_axis_microvolt_per_K": {"a": {"300 K": [-217, -164, -95, -41], "600 K": [-467, -301, -170, -77], "900 K": [-589, -400, -232, -108]}, "c": {"300 K": [-186, -147, -91, -43], "600 K": [-437, -280, -160, -80], "900 K": [-569, -382, -222, -111]}}, "conductivity_over_relaxation_time_1e18_per_ohm_m_s": {"300 K": [0.29, 1.5, 9.6, 70], "600 K": [0.13, 1.2, 8.9, 71], "900 K": [0.097, 0.94, 8.3, 71]}, "conductivity_over_relaxation_time_by_axis_1e18_per_ohm_m_s": {"a": {"300 K": [0.3, 1.7, 11, 82], "600 K": [0.14, 1.3, 10, 82], "900 K": [0.11, 1.0, 9.4, 81]}, "c": {"300 K": [0.29, 1.2, 7.6, 48], "600 K": [0.11, 0.94, 6.8, 49], "900 K": [0.075, 0.72, 6.2, 49]}}, "undoped_seebeck_coefficient_microvolt_per_K": {"600 K": -452, "900 K": -273}, "undoped_seebeck_coefficient_with_scattering_by_density_of_states_microvolt_per_K": {"600 K": -865, "900 K": -547}, "undoped_seebeck_coefficient_by_axis_microvolt_per_K": {"a": {"600 K": -518, "900 K": -327}, "c": {"600 K": -306, "900 K": -141}}, "undoped_conductivity_over_relaxation_time_1e18_per_ohm_m_s": {"600 K": 7.5e-05, "900 K": 0.0058}, "undoped_conductivity_over_relaxation_time_by_axis_1e18_per_ohm_m_s": {"a": {"600 K": 7.7e-05, "900 K": 0.0061}, "c": {"600 K": 7e-05, "900 K": 0.005}}, "undoped_carriers_of_each_sign_per_cm3": {"600 K": 400000000000000.0, "900 K": 3.9e+16}, "fermi_level_above_the_conduction_band_bottom_eV": {"300 K": [0.02, 0.1, 0.21, 0.47], "600 K": [-0.09, 0.03, 0.18, 0.46], "900 K": [-0.25, -0.06, 0.14, 0.45]}, "conductivity_mass_in_electron_masses": {"300 K": [0.096, 0.18, 0.29, 0.4], "600 K": [0.21, 0.24, 0.32, 0.4], "900 K": [0.29, 0.3, 0.34, 0.4]}, "seebeck_mass_in_electron_masses": {"300 K": [0.1, 0.31, 0.72, 1.4], "600 K": [0.38, 0.49, 0.78, 1.3], "900 K": [0.68, 0.72, 0.89, 1.3]}, "highest_power_factor_over_relaxation_time_1e10_W_per_m_K2_s": {"300 K": 12, "600 K": 43, "900 K": 84}, "doping_at_that_power_factor_per_cm3": {"300 K": 1e+21, "600 K": 1e+21, "900 K": 1e+21}, "seebeck_coefficient_at_that_power_factor_microvolt_per_K": {"300 K": -41, "600 K": -78, "900 K": -109}, "with_a_coefficient_of_at_least_100_microvolt_per_K": {"highest_power_factor_over_relaxation_time_1e10_W_per_m_K2_s": {"300 K": 8.5, "600 K": 33}, "doping_at_that_power_factor_per_cm3": {"300 K": 9e+19, "600 K": 4e+20}, "seebeck_coefficient_at_that_power_factor_microvolt_per_K": {"300 K": -100, "600 K": -101}}, "gap_of_these_bands_eV": 1.08}, "structure": {"cell": {"a": 6.004, "c": 11.914}, "sites": [["Al", "8d", 0.2852, 0.25, 0.125], ["Bi", "4a", 0, 0, 0], ["As", "4b", 0, 0, 0.5]], "relaxed_in": "r²SCAN+rVV10", "starting_structure": "a calculated one from the Alexandria database"}, "ground_state": {"method": "r²SCAN+rVV10", "program": "dft", "energy_above_hull_meV_per_atom": 44, "magnetic_order": "none"}, "notes_on_the_results": {"notes": ["The bands are r²SCAN's, corrected by a fit to HSE06's own levels at 65 k-points. Near the edges the fit misses a point that is left out of it by about 8 meV, on average.", "The bands have a gap of 1.08 eV, against a gap of 0.92 eV in r²SCAN with spin–orbit coupling.", "Within 0.3 eV of their bottom, the conduction bands have minima at Γ (one valley), at Γ (one valley, 0.12 eV higher) and at the zone-boundary point k = (0, 0, 1) (one valley, shared by 2 bands, 0.14 eV higher). Here k is in the reciprocal axes of the conventional cell. Valleys with a barrier of under 15 meV between them count as one.", "The undoped values hang on the gap, and the coefficient above all on the assumption that electrons and holes have the same relaxation time. At 600 and 900 K they hold only for a perfect crystal, since a real one's defects can outnumber so few carriers. At 600 K the coefficient can be tens of μV/K off, since the sums count no state over 18 kT from the Fermi level. At 300 K the gap is too wide for the sums to give them.", "The highest power factor is sought among the dopings of 10¹⁷ to 10²¹ per cm³ that give the coefficient the carriers' own sign, and leave the Fermi level within 0.5 eV of the gap. At 300, 600 and 900 K it is still rising at one of those limits. At 300 and 600 K its coefficient is under 100 μV/K in size, so the carriers' own conduction of heat would leave a poor thermoelectric."]}, "run_times": {"this_property": ["r²SCAN single point, 2 runs (8 atoms): 6 s (75 k-points) and 10 s (200 k-points) on 4 vCPUs (Intel Xeon).", "r²SCAN single point with band energies, 3 runs (8 atoms, 75 k-points): from 7 s (bands at 6 k-points) to 11 s (bands at 49 k-points) on 4 vCPUs (Intel Xeon), summing to 27 s.", "r²SCAN+SOC single point with band energies, 4 runs (8 atoms, 75 k-points): from 7 s (bands at 19 k-points) to 31 s (bands at 101 k-points) on 16 vCPUs (AMD EPYC), summing to 78 s.", "r²SCAN+SOC single point with band energies (8 atoms, 75 k-points, bands at 6 k-points): 23 s on 4 vCPUs (AMD EPYC).", "Gaussian-process model of a hybrid's correction to the bands, 4 runs: 1 to 3 s each on 4 vCPUs (AMD EPYC), summing to 7 s.", "HSE06+SOC single point with band energies, 2 runs (8 atoms, 3×3×3 k-mesh, light settings): 3.8 min (bands at 23 k-points) and 4.3 min (bands at 18 k-points) on 16 vCPUs.", "HSE06+SOC single point with band energies (8 atoms, 3×3×3 k-mesh, bands at 18 k-points, light settings): 2.1 min on 16 vCPUs (AMD EPYC).", "BoltzTraP2, band interpolation and Boltzmann transport (8 atoms, 16 bands, 199 irreducible k-points): 11 s on 4 vCPUs (AMD EPYC).", "BoltzTraP2, band interpolation and search for valleys (8 atoms, 16 bands, 199 irreducible k-points): 9 s on 4 vCPUs (AMD EPYC).", "Together these used 3.2 vCPU-hours."]}}